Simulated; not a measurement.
{"formula": "SrGa2P2", "space_group": "R-3m", "property": "Seebeck coefficient against doping and temperature", "of": {"carriers": "holes"}, "method": {"name": "Boltzmann equation at a constant relaxation time, on HSE06's bands with spin–orbit coupling, as our own script fitted them to its levels and r²SCAN's", "program": "The DFT code and BoltzTraP2 26.3.1", "known_error": "In our tests on 16 doped crystals with gaps under 1 eV in r²SCAN, it missed 66 measured coefficients by 20 μV/K in the median, and nine in ten by under 70. Our checks add no k-points between the lines that a note describes, so a value can occasionally be off by several times what they show, above all where many bands cross near an edge, as in a supercell."}, "notes": ["The undoped values hang on the gap, and the coefficient above all on the assumption that electrons and holes have the same relaxation time. At 300 K they hold only for a perfect crystal, since a real one's defects can outnumber so few carriers.", "Each mass is that of one parabolic band with as many holes and the same conductivity or Seebeck coefficient. Those are of the holes alone, and count the undoped crystal's own among them.", "The values without an axis are for grains of all orientations side by side.", "While one sign of carrier conducts, the coefficient depends on how the relaxation time changes with energy, and not on its length. The second set of values has scattering in proportion to the density of states, which in doped crystals missed measurements by more, nearly always falling short, and sometimes had the wrong sign.", "The highest power factor is sought among the dopings of 10¹⁷ to 10²¹ per cm³ that give the coefficient the carriers' own sign, and leave the Fermi level within 0.5 eV of the gap.", "Doping only moves the Fermi level in the static crystal's bands, which is crude at 10²¹ per cm³. Phonon drag and polarons are left out, and whether the crystal can be so doped or so heated isn't calculated."], "caution": "Some of these results are doubtful; see the notes after them.", "values": {"net_doping_per_cm3": [1e+18, 1e+19, 1e+20, 1e+21], "seebeck_coefficient_microvolt_per_K": {"300 K": [290, 121, 35, null], "600 K": [375, 200, 70, null], "900 K": [155, 243, 103, null]}, "seebeck_coefficient_with_scattering_by_density_of_states_microvolt_per_K": {"300 K": [238, 77, 10, null], "600 K": [324, 142, 25, null], "900 K": [300, 187, 44, null]}, "seebeck_coefficient_by_axis_microvolt_per_K": {"a": {"300 K": [293, 124, 38, null], "600 K": [361, 204, 75, null], "900 K": [-78, 231, 110, null]}, "c": {"300 K": [289, 120, 34, null], "600 K": [382, 198, 68, null], "900 K": [354, 249, 99, null]}}, "conductivity_over_relaxation_time_1e18_per_ohm_m_s": {"300 K": [0.17, 1.5, 11, null], "600 K": [0.15, 1.4, 11, null], "900 K": [0.34, 1.3, 10, null]}, "conductivity_over_relaxation_time_by_axis_1e18_per_ohm_m_s": {"a": {"300 K": [0.078, 0.73, 5.8, null], "600 K": [0.073, 0.69, 5.7, null], "900 K": [0.24, 0.67, 5.5, null]}, "c": {"300 K": [0.34, 3.2, 22, null], "600 K": [0.31, 2.9, 21, null], "900 K": [0.55, 2.6, 20, null]}}, "undoped_seebeck_coefficient_microvolt_per_K": {"300 K": 272, "600 K": 94, "900 K": 38}, "undoped_seebeck_coefficient_with_scattering_by_density_of_states_microvolt_per_K": {"300 K": 905, "600 K": 459, "900 K": 310}, "undoped_seebeck_coefficient_by_axis_microvolt_per_K": {"a": {"300 K": -328, "600 K": -257, "900 K": -228}, "c": {"300 K": 895, "600 K": 488, "900 K": 355}}, "undoped_conductivity_over_relaxation_time_1e18_per_ohm_m_s": {"300 K": 4.5e-05, "600 K": 0.028, "900 K": 0.3}, "undoped_conductivity_over_relaxation_time_by_axis_1e18_per_ohm_m_s": {"a": {"300 K": 3.4e-05, "600 K": 0.022, "900 K": 0.24}, "c": {"300 K": 6.6e-05, "600 K": 0.039, "900 K": 0.41}}, "undoped_carriers_of_each_sign_per_cm3": {"300 K": 180000000000000.0, "600 K": 1.2e+17, "900 K": 1.4e+18}, "fermi_level_below_the_valence_band_top_eV": {"300 K": [-0.02, 0.07, 0.3, null], "600 K": [-0.1, 0.04, 0.29, null], "900 K": [-0.15, -0.01, 0.27, null]}, "conductivity_mass_in_electron_masses": {"300 K": [0.17, 0.18, 0.25, null], "600 K": [0.19, 0.2, 0.26, null], "900 K": [0.21, 0.22, 0.27, null]}, "seebeck_mass_in_electron_masses": {"300 K": [0.2, 0.21, 0.25, null], "600 K": [0.22, 0.22, 0.26, null], "900 K": [0.23, 0.24, 0.27, null]}, "highest_power_factor_over_relaxation_time_1e10_W_per_m_K2_s": {"300 K": 2.3, "600 K": 6.3, "900 K": 11}, "doping_at_that_power_factor_per_cm3": {"300 K": 9e+18, "600 K": 3e+19, "900 K": 6e+19}, "seebeck_coefficient_at_that_power_factor_microvolt_per_K": {"300 K": 130, "600 K": 135, "900 K": 131}, "gap_of_these_bands_eV": 0.56}, "structure": {"cell": {"a": 3.919, "c": 25.236}, "sites": [["Sr", "3a", 0, 0, 0], ["Ga", "6c", 0, 0, 0.4518], ["P", "6c", 0, 0, 0.2523]], "relaxed_in": "r²SCAN", "starting_structure": "a calculated one, made by putting other elements into a structure from the Materials Project or the Crystallography Open Database and relaxing it with the learned potential PET-OMat"}, "ground_state": {"method": "r²SCAN", "program": "dft", "energy_above_hull_meV_per_atom": 12, "magnetic_order": "none"}, "notes_on_the_results": {"notes": ["The bands are r²SCAN's, corrected by a fit to HSE06's own levels at 57 k-points. Near the edges the fit misses a point that is left out of it by about 2 meV, on average.", "The bands have a gap of 0.56 eV, against a gap of 0.30 eV in r²SCAN with spin–orbit coupling.", "Within 0.3 eV of their top, the valence bands have maxima at the zone-boundary point k = (0, 0, 1.5) (one valley). Here k is in the reciprocal axes of the conventional cell. Valleys with a barrier of under 15 meV between them count as one. Where two bands cross, the interpolation can make the crossing look like a valley.", "The sums count the calculated bands' states within 1.2 eV of the band edges, with BoltzTraP2's limit on the Fermi function's argument (fd._FD_XMAX) set to 60. For the second set, our script finds the mean squared velocity at each energy in bins of 0.005 meV, on up to eight randomly shifted k-meshes.", "BoltzTraP2 interpolated the bands from 836 k-points that symmetry leaves distinct, and misses further points near the edges by about 1 meV. The crystal's lattice planes lie up to 8.4 Å apart, so each k-point near a band edge was put on a line of 12 across the zone, at right angles to those planes. As a check, the sums were repeated with lines of half as many, and with a Fourier series that is smoother from one line to the next, each time with other random shifts. That changes the given tables of Seebeck coefficients and conductivities by 2% or less, with a coefficient's size taken as at least 86 μV/K and at most 500.", "The undoped crystal's own electrons and holes change the coefficient by 10 μV/K or more up to 10¹⁸ per cm³ at 600 K and up to 10¹⁹ at 900 K, and the second set's often at heavier doping and lower temperature too. Those values hang on the gap, and on giving electrons and holes the same relaxation time.", "A null Seebeck coefficient at one doping is where the Fermi level would lie over 0.5 eV beyond the gap, which wasn't calculated.", "The remaining notes are on the crystal's structure and ground state.", "The crystal lies 12 meV per atom above another structure of this formula, one built by analogy with a form of SrGa₂As₂, in space group P2/m.", "In r²SCAN, a gap as narrow as this crystal's is often half the real one, or less."]}, "run_times": {"this_property": ["r²SCAN+SOC single point with band energies, 3 runs (5 atoms, 200 k-points): from 7 s (bands at 49 k-points) to 23 s (bands at 156 k-points) on 16 vCPUs (Intel Xeon), summing to 41 s.", "r²SCAN+SOC single point with band energies, 3 runs (5 atoms, 200 k-points): from 17 s (bands at 8 k-points) to 19 s (bands at 12 k-points) on 4 vCPUs (Intel Xeon), summing to 55 s.", "Gaussian-process model of a hybrid's correction to the bands, 3 runs: 1 to 2 s each on 4 vCPUs, summing to 4 s.", "HSE06+SOC single point with band energies, 2 runs (5 atoms, 81 k-points, light settings): 1.7 min (bands at 20 k-points) and 1.9 min (bands at 25 k-points) on 16 vCPUs (Intel Xeon).", "r²SCAN+SOC single point with band energies, 3 runs (5 atoms, 200 k-points, bands at 175 k-points): 33 to 54 s each on 16 vCPUs (Intel Xeon), summing to 2.3 min.", "BoltzTraP2, band interpolation and Boltzmann transport, 3 runs (5 atoms, 4 bands): from 32 s to 69 s (both of those: 836 irreducible k-points) on 4 vCPUs (AMD EPYC), summing to 2.6 min.", "BoltzTraP2, band interpolation and search for valleys (5 atoms, 4 bands, 317 irreducible k-points): 20 s on 4 vCPUs (AMD EPYC).", "Together these used 2.0 vCPU-hours."]}}